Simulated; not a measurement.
{"formula": "LiSi2N3", "space_group": "Cmc2_1", "property": "Pockels effect", "method": {"name": "r²SCAN perturbation theory for χ⁽²⁾, the Raman tensors, the Born charges and the vibrations at Γ, in a clamped cell at 0 K and at low optical frequency", "program": "The DFT code for χ⁽²⁾, the Raman tensors and the refractive indices for the vibrations, the Born charges and the clamped permittivity for the crystal's structure, with our own scripts for combining those by Veithen, Gonze and Ghosez's formula", "known_error": "In our tests on ten bulk crystals with gaps over 1.5 eV in r²SCAN, a main entry was typically 16% from the measured one and 0.6 to 1.3 times it, but three or four times off against films of AlN and GaN, and other entries were rougher."}, "notes": ["r is in Voigt's notation, with x, y and z along a, b and c. Symmetry gives the entries that aren't listed, and all change sign in the inverted crystal.", "Each largest value is over all polarisations of the light and directions of the field. The field's sense, which isn't given, is the one that makes r positive, and its parts' signs follow that.", "A field E changes the refractive index n by −n³rE/2.", "The remaining notes are on the crystal's structure and ground state.", "The gap in r²SCAN is typically 20 to 30% too narrow, by our tests."], "values": {"largest_r_pm_per_V": 0.68, "largest_n3r_pm_per_V": 5.67, "largest_n3r_over_the_permittivity_along_the_field_pm_per_V": 0.6, "of_the_largest_r": {"light_polarised": "along c", "field": "along c", "electrons_part_pm_per_V": -0.1, "ions_part_pm_per_V": 0.79, "clamped_permittivity_along_the_field": 9.5, "vibrations_that_give_most": [{"frequency_cm-1": 317, "part_pm_per_V": 0.44, "kinetic_energy": "92% on Li"}, {"frequency_cm-1": 813, "part_pm_per_V": 0.34, "kinetic_energy": "69% on N and 31% on Si"}]}, "r_pm_per_V": {"r33": -0.68, "r42": 0.12, "r23": 0.11, "r51": -0.04, "r13": -0.03}, "electrons_parts_pm_per_V": {"r33": 0.1, "r42": -0.16, "r23": -0.16, "r51": -0.33, "r13": -0.33}, "ions_parts_pm_per_V": {"r33": -0.79, "r42": 0.27, "r23": 0.28, "r51": 0.29, "r13": 0.3}, "refractive_indices_for_light_polarised": {"along a": 2.024, "along b": 1.981, "along c": 2.023}}, "structure": {"cell": {"a": 9.206, "b": 5.286, "c": 4.778}, "sites": [["Li", "4a", 0, 0.159, 0], ["Si", "8b", 0.1658, 0.3366, 0.4875], ["N", "4a", 0, 0.2255, 0.5666], ["N", "8b", 0.1981, 0.3606, 0.126]], "relaxed_in": "r²SCAN", "starting_structure": "a calculated one from the Materials Project"}, "ground_state": {"method": "r²SCAN", "program": "dft", "energy_above_hull_meV_per_atom": 0, "magnetic_order": "none"}, "notes_on_the_results": {"notes": ["The electrons' response keeps r²SCAN's own gap, which is about 5.8 eV on its k-mesh, though a mesh can miss the band edges. The cell is clamped, as above its acoustic resonances, so the part that a piezoelectric strain adds is left out.", "The product n³r is largest for about the same light and field as r.", "The ratio of n³r to the clamped permittivity along the field is largest for about the same light and field as r.", "The structure was relaxed with older ones. The vibrations and the Born charges have the older ones too."]}, "run_times": {"this_property": ["r²SCAN DFPT Γ-point phonons, permittivity and Born charges with their ground state (12 atoms, 96 k-points, further k-points of its own for the field's response): 46 s on 4 vCPUs (Intel Xeon 6975P-C).", "r²SCAN DFPT Raman tensors and χ⁽²⁾ with their ground state (12 atoms, 36 k-points, further k-points of its own for the field's response): 30 s on 16 vCPUs (Intel Xeon).", "Together these used 11 vCPU-minutes."]}}